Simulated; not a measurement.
{"formula": "Na2HgThS4", "space_group": "P2/m", "property": "effective masses", "method": {"name": "r²SCAN without spin–orbit coupling or phonons, as the bare bands' conductivity masses, averaged over each edge's carriers at 300 K", "program": "The DFT code and BoltzTraP2 26.3.1", "known_error": "We have no test on the bands of thorium, whose masses depend strongly on the functional."}, "notes": ["A carrier's mass is the harmonic mean over directions.", "The distance to the next band is the least at one k-point, among the states within 0.1 eV of the edge.", "In reality an actinide's 5f bands are much changed by spin–orbit coupling and by correlation, which are left out, so the figures for any edge that is made of them are only a rough guide.", "Coordinates of k are in the reciprocal axes of the conventional cell.", "The remaining notes are on the crystal's structure and ground state.", "The gap in r²SCAN is typically 20 to 30% too narrow, by our tests."], "structure": {"cell": {"a": 6.95, "b": 4.053, "c": 7.19, "beta": 111.26}, "sites": [["Na", "1a", 0, 0, 0], ["Na", "1e", 0.5, 0.5, 0], ["Hg", "1f", 0, 0.5, 0.5], ["Th", "1g", 0.5, 0, 0.5], ["S", "2m", 0.2368, 0, 0.7189], ["S", "2n", 0.2721, 0.5, 0.2511]], "relaxed_in": "r²SCAN", "starting_structure": "a calculated one from the Alexandria database"}, "values": {"electron_mass_mₑ": 0.35, "electron_masses_by_direction_mₑ": {"along b": 0.29, "at 2° from the normal to the bc plane": 0.31, "at 2° from c": 0.56}, "electron_density_of_states_mass_mₑ": 0.36, "effective_density_of_conduction_states_at_300_K_per_cm3": 5.3e+18, "conduction_bottom_at": "Γ", "distance_to_the_next_conduction_band_eV": 0.63, "hole_mass_mₑ": 1.2, "hole_masses_by_direction_mₑ": {"along b": 0.52, "at 7° from the normal to the bc plane": 2.6, "at 7° from c": 8.4}, "hole_density_of_states_mass_mₑ": 2.5, "effective_density_of_valence_states_at_300_K_per_cm3": 9.8e+19, "valence_top_at": "zone-boundary point k = (0.5, 0, −0.5)", "distance_to_the_next_valence_band_eV": 0.55}, "ground_state": {"method": "r²SCAN", "program": "dft", "energy_above_hull_meV_per_atom": 73, "magnetic_order": "none"}, "run_times": {"this_property": ["r²SCAN single point with band energies (8 atoms, 54 k-points, bands at 84 k-points): 10 s on 4 vCPUs (Intel Xeon).", "r²SCAN single point with band energies, 4 runs (8 atoms, 54 k-points): from 7 s (bands at 320 k-points) to 14 s (bands at 292 k-points) on 16 vCPUs (Intel Xeon), summing to 46 s.", "BoltzTraP2, band interpolation and Boltzmann transport (8 atoms, 2 bands, 591 irreducible k-points): 7 s on 4 vCPUs (AMD EPYC).", "Together these used 13 vCPU-minutes."]}}